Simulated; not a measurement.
{"formula": "MgSe", "space_group": "Fm-3m", "property": "point defect", "of": {"defect": "Se vacancy"}, "method": {"name": "r²SCAN supercell at one k-point, searched from several starting structures in PBEsol, corrected for its size, and set against HSE06's band edges", "program": "VASP 6.6.1, with our DFT code for the band edges and the permittivity, and pydefect 0.10.1 for the correction", "known_error": "Seven anion vacancies' levels were 0.6 eV from measured ones on average; formation energies were 0.5 eV off for Schottky and Frenkel pairs, nearly all in halides, and a like calculation of neutral oxygen vacancies was 0.8 eV off."}, "notes": ["Charges from +2 to 0 were calculated, in a supercell of 54 atoms whose images lie 11.6 Å apart. There, at one mean-value k-point, away from Γ, VASP relaxed seven defect structures with PBEsol, and then, with r²SCAN, the best at each charge that the defect held. A relaxation stops, often at its first step in the second functional, once it is predicted to gain under 4 meV more in the first or 8 meV in the second, and that gain is counted. One that runs out of steps may have up to 50 meV left. The size correction (after Kumagai and Oba) uses a static permittivity of 17.2.", "Aligned by the mean electrostatic potential, HSE06's valence-band top lies 0.32 eV below r²SCAN's, and its conduction-band bottom 0.11 eV below r²SCAN's, whose gap is 2.44 eV with the supercell's settings. Unless it is said below, a deep level stays put while those edges move, so its depth changes by that edge's shift.", "The remaining notes are on the crystal's structure and ground state.", "A real form can lie above another if it is made at high pressure or temperature. DFT can also misrank two forms, as r²SCAN puts rutile above anatase, and hcp Co above bcc.", "The gap in r²SCAN is typically 20 to 30% too narrow, by our tests."], "caution": "Some of these results are doubtful; see the notes after them.", "values": {"host_band_gap_eV": 2.66, "stable_charges": [2, 1, 0], "further_charges_may_be_stable": true, "transition_levels": [{"charges": "+2/+1", "above_valence_band_eV": 1.88, "below_conduction_band_eV": 0.78}, {"charges": "+1/0", "above_valence_band_eV": 2.2, "below_conduction_band_eV": 0.46}], "formation_energy_with_fermi_level_at_valence_band_top_eV": {"+2": -2.51, "+1": -0.64, "0": 1.56}, "formation_energy_with_fermi_level_in_mid_gap_eV": 0.14, "growth_for_these_energies": {"favours_the_defect": "most", "chemical_potentials_from_elements_at_0_K_eV": {"Se": -2.92}, "in_equilibrium_with": ["elemental Mg"]}, "opposite_growth": {"chemical_potentials_from_elements_at_0_K_eV": {"Se": -0.06}, "in_equilibrium_with": ["solid MgSe₂ from the Materials Project"], "adds_to_formation_energy_eV": 2.87}, "unpaired_electrons": {"+2": 0, "+1": 1, "0": 0}, "capture_of_a_carrier": {"charge_before": 1, "captures": "hole", "zero_phonon_line_eV": 1.88, "relaxation_energy_eV": 0.7, "mean_phonon_energy_meV": 32, "huang_rhys_factor": 21.8, "classical_barrier_to_nonradiative_capture_eV": 0.5, "emission_peak_if_radiative_eV": 1.18, "emission_width_at_300_K_eV": 0.47}}, "structure": {"cell": {"a": 5.473}, "sites": [["Mg", "4a", 0, 0, 0], ["Se", "4b", 0.5, 0.5, 0.5]], "relaxed_in": "r²SCAN", "starting_structure": "a measured one from the Crystallography Open Database"}, "ground_state": {"method": "r²SCAN", "program": "our DFT code", "energy_above_hull_meV_per_atom": 11, "magnetic_order": "none"}, "notes_on_the_results": {"notes": ["At a charge of +2, its 6 nearest Mg (at first 2.74 Å away) move about 0.25 Å outwards. At a charge of +1, with one unpaired electron, its 6 nearest Mg (at first 2.74 Å away) move about 0.1 Å outwards. At a charge of 0, its 6 nearest Mg (at first 2.74 Å away) move about 0.1 Å inwards.", "At a charge of +1 the defect can capture a hole from the valence-band top, which frees 1.88 eV. The atoms then move, by 2.4 amu^½ Å in mass-weighted distance, and give 0.70 eV to phonons, so the emission peaks at 1.18 eV. Of that relaxation, 0.22 eV is the correction for the cell's size, mostly for the ions' polarisation beyond it. The motion and its forces are only those within the cell. By the forces that set off that motion, the phonons' mean energy is 32 meV, and so the Huang–Rhys factor is 22. That makes the band 0.35 eV wide at half its height in the cold, and 0.47 eV at 300 K. The two states' parabolas cross 0.50 eV up, which is the classical barrier to capture without light. Any error in HSE06's gap passes into these energies. Stiff modes rule the phonons' mean energy, so the Huang–Rhys factor is a lower bound. In our tests in GaN, this method's emission peaks were 0.15 to 0.9 eV too low.", "No run was made at a negative charge, since the search stops where PBEsol shows no level of the defect's own for more electrons, so such a state isn't ruled out.", "With the Fermi level less than 1.26 eV above the valence-band top its energy is below zero, so it would form until it had pushed the Fermi level back.", "HSE06 often makes so wide a gap too narrow, by a few tenths of an eV or, in the widest, by over 2 eV, so levels may lie further from one edge or both than is given, and one just inside the true gap may be missed. The edges' error also passes into the formation energies of charged states, and of those with a shallow or localised carrier.", "The remaining notes are on the crystal's structure and ground state.", "The crystal lies 11 meV per atom above another structure of this formula, one from the Materials Project in space group P6_3mc."]}, "run_times": {"this_property": ["Our DFT code, r²SCAN single point (2 atoms, 6×6×6 k-mesh): 4 s on 4 vCPUs (AMD EPYC).", "Our DFT code, HSE06 single point with band energies (2 atoms, 6×6×6 k-mesh, bands at 1 k-point): 6 s on 16 vCPUs (AMD EPYC).", "Our DFT code, r²SCAN single point with band energies (2 atoms, 432 k-points, bands at 4 k-points): 6 s on 4 vCPUs (AMD EPYC).", "Our DFT code, r²SCAN DFPT Γ-point phonons, permittivity and Born charges with their ground state (2 atoms, 6×6×6 k-mesh, further k-points of its own for the field's response): 9 s on 4 vCPUs (Intel Xeon).", "pydefect, finite-size charge corrections, 8 runs: 1 to 3 s each on 4 vCPUs, summing to 16 s.", "Its runs, timed or not, include those on the perfect crystal, and any on an element, but not those behind its hull of competing phases."]}}